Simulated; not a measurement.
{"formula": "Mg2CuGa3", "space_group": "Pmm2", "property": "optical response and colour of a metal", "method": {"name": "r²SCAN", "program": "dft", "known_error": "In our tests on 21 metals, its reflectance near 633 nm missed the measured one by 4 percentage points in the median, but by 19 to 28 in copper, TiN and AuAl₂, and in an earlier test by 38 in VN."}, "notes": ["The spectrum is that of independent particles, without local fields or spin–orbit coupling. The free electrons' damping isn't calculated, but taken as 0.1 eV. The transitions between bands are smeared by 0.1 eV, and their lifetimes, which would smooth peaks and dips, are left out.", "A reflectance is a flat surface's at normal incidence, and the colour is that of its mirror reflection in daylight. They and ε are means over polarisations. The film is free-standing and has that mean ε, and the sunlight is AM1.5G. The sphere is far smaller than the wavelength, and a value for a range is a mean over photon energy.", "The lowest plasmon is taken as the first energy at which ε₁ rises through zero with an ε₂ under 2, or under 5 if that zero is sharp. The strongest peak of energy loss can lie far higher. Over 8 eV ε₁ often grazes zero, so the plasmon can be many eV wide, and another zero could have counted. Its energy hasn't been tested against measurement."], "structure": {"cell": {"a": 3.258, "b": 4.245, "c": 7.436}, "sites": [["Mg", "1a", 0, 0, 0], ["Mg", "1b", 0, 0.5, 0.462], ["Cu", "1c", 0.5, 0, 0.3104], ["Ga", "1c", 0.5, 0, 0.6343], ["Ga", "1d", 0.5, 0.5, 0.1516], ["Ga", "1d", 0.5, 0.5, 0.8132]], "relaxed_in": "r²SCAN", "starting_structure": "a calculated one from the Alexandria database"}, "values": {"unscreened_plasma_energy_of_free_electrons_eV": 7.56, "least_unscreened_plasma_energy_over_polarisations_eV": 5.81, "polarisation_of_plasmon_and_onset": "along a", "lowest_plasmon_eV": 13.4, "interband_onset_eV": null, "reflectance_percent": {"450 nm": 72, "550 nm": 75, "633 nm": 75, "650 nm": 74}, "permittivity_at_633_nm": {"ε1": 5.1, "ε2": 38}, "interband_ε2": {"0.5 eV": 28, "0.75 eV": 35, "1 eV": 25, "1.25 eV": 13, "1.5 eV": 8.6, "2 eV": 39, "3 eV": 15, "5 eV": 4.1}, "colour_CIELAB": {"L*": 89, "a*": 1, "b*": 2, "C*": 2}, "sunlight_absorbed_by_an_opaque_piece_percent": 26, "daylight_through_a_10_nm_film_percent": 10, "width_of_hyperbolic_range_eV": 0.23, "absorption_of_a_small_sphere_in_water_um2_per_um3": {"400 to 700 nm": 10, "700 to 1350 nm": 3.3}, "mean_interband_ε2_from_800_to_2500_nm": 22}, "ground_state": {"method": "r²SCAN", "program": "dft", "energy_above_hull_meV_per_atom": 56, "magnetic_order": "none"}, "notes_on_the_results": {"notes": ["The free electrons' plasma energy is 7.56 eV (10.0 along a, 6.1 along b and 5.8 along c). The plasmon is given for light polarised along a, where the crystal conducts best. With the transitions between bands, the lowest plasmon lies at 13.40 eV, where that polarisation's ε₁ rises through zero and ε₂, with the free electrons' part, is 0.37.", "Up to 8 eV, the mean ε₂ of the transitions between bands has a local peak of 40 at 2.1 eV. For light polarised along a, the ε₂ of the transitions between bands is already over 1 at 0.3 eV, the lowest energy that is looked at, so no onset is given. A clear window, in which it stays under 1 just above the plasmon, is looked for only where the plasmon lies under 5 eV.", "At 633 nm, by axis, ε is −20 + 3.0i along a, 22 + 45i along b and 14 + 66i along c. Depending on the polarisation, it reflects 94% along a, 62% along b and 69% along c, a contrast of 32 points.", "Between 0.5 and 5 eV, a small sphere of it in water absorbs with its most prominent peak at 3.44 eV, where its cross-section for each volume is 34 μm² per μm³ and ε is −3.2 + 5.1i for the polarisation that absorbs most. By 5 eV that cross-section has risen further, to 76. The sphere's plasmon needs ε₁ near −3.5 and a small ε₂.", "From 1.51 eV to 1.74 eV the crystal is hyperbolic: ε₁ is negative for one polarisation and positive for another, and in both larger in size than ε₂. The loss matters least at 1.60 eV, where ε is −35 + 4.1i along a, 12 + 13i along b and 27 + 19i along c. Its lower end is set by the positive ε₁, and just beyond it ε is 15 + 15i along c. Its upper end is set by the positive ε₁, and just beyond it ε is 23 + 24i along b."]}, "run_times": {"this_property": ["r²SCAN single point with independent-particle optics (6 atoms, 560 k-points, 280-point k-mesh for the optics, 73 bands, k·p interpolation between the k-points): 95 s on 4 vCPUs (AMD EPYC)."]}}